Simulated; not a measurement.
{"formula": "C22H22N6O4", "space_group": "P-1", "property": "orbital make-up of the electronic states", "method": {"name": "r²SCAN+rVV10, with Löwdin's projections of the states", "program": "our DFT code", "known_error": "In our tests on 61 crystals, our DFT code and VASP agreed within 0.05 eV on a centre and 1 point on a share nine times in ten, but another choice of orbitals often changes a share by 10 to 60% of itself, and typically moves a centre by 0.1 eV, or by 0.3 for an early metal's d and 0.7 for a metal's p."}, "notes": ["Our DFT code projects the states on free atoms' orbitals, made orthogonal by Löwdin's method, and our own script averages over energy, so counts and shares are approximate.", "A shell's centre is the mean energy of the middle 80% of its filled states, over all its element's atoms, and its marks are the means around their 10% and 90% points. Its count includes its share of the bonds, so a formally empty shell has one too.", "Energies are from the valence-band top, and states are counted down to −12 eV. A shell may have gaps between its marks, so its centre is a mean and needn't be a level. Weight in a distant band can pull a mark far out, and the centre too.", "The shares of the highest filled and the lowest empty state are means over any states that are degenerate with them. Those within 0.3 eV can differ, since a flatter band nearby can outweigh that state.", "The rest of the states lies in shells that aren't named, such as most elements' outer s, or in no orbital, as between the atoms.", "The remaining notes are on the crystal's structure and ground state.", "In a crystal of molecules, the gap in r²SCAN+rVV10 was typically 35 to 45% narrower than by G₀W₀ in our tests."], "caution": "Some of these results are doubtful; see the notes after them.", "structure": {"cell": {"a": 4.73, "b": 9.088, "c": 11.92, "alpha": 69.67, "beta": 89.08, "gamma": 84.44}, "sites": [["C", "2i", 0.0165, 0.3882, 0.2172], ["C", "2i", 0.021, 0.0842, 0.961], ["C", "2i", 0.0806, 0.1243, 0.356], ["C", "2i", 0.0916, 0.547, 0.4557], ["C", "2i", 0.1146, 0.9155, 0.7111], ["C", "2i", 0.1451, 0.2799, 0.3214], ["C", "2i", 0.1736, 0.6622, 0.846], ["C", "2i", 0.2502, 0.1579, 0.0031], ["C", "2i", 0.2957, 0.7422, 0.3368], ["C", "2i", 0.3483, 0.325, 0.3969], ["C", "2i", 0.4168, 0.611, 0.3166], ["H", "2i", 0.0559, 0.5114, 0.1853], ["H", "2i", 0.0729, 0.0921, 0.8695], ["H", "2i", 0.1747, 0.8375, 0.0481], ["H", "2i", 0.1774, 0.035, 0.4356], ["H", "2i", 0.1721, 0.0357, 0.6844], ["H", "2i", 0.2788, 0.5806, 0.927], ["H", "2i", 0.3411, 0.2465, 0.4894], ["H", "2i", 0.3386, 0.8628, 0.2914], ["H", "2i", 0.4247, 0.4037, 0.7457], ["H", "2i", 0.4347, 0.6862, 0.6341], ["H", "2i", 0.5288, 0.1272, 0.1295], ["O", "2i", 0.3092, 0.2919, 0.9481], ["O", "2i", 0.38, 0.067, 0.1039], ["N", "2i", 0.0955, 0.7023, 0.4233], ["N", "2i", 0.2408, 0.8108, 0.8101], ["N", "2i", 0.2881, 0.4864, 0.3929]], "relaxed_in": "r²SCAN+rVV10", "starting_structure": "a measured one from the Crystallography Open Database"}, "values": {"filled_shells": {"C 2p": {"electrons_per_atom": 2.7, "centre_eV": -5.68, "lower_mark_eV": -10.0, "upper_mark_eV": -1.9}, "H 1s": {"electrons_per_atom": 0.7, "centre_eV": -6.44, "lower_mark_eV": -10.4, "upper_mark_eV": -3.6}, "O 2p": {"electrons_per_atom": 4.6, "centre_eV": -4.16, "lower_mark_eV": -8.5, "upper_mark_eV": -1.3}, "N 2p": {"electrons_per_atom": 3.5, "centre_eV": -4.82, "lower_mark_eV": -10.3, "upper_mark_eV": -1.7}}, "shares_within_0.3_eV_of_the_valence_band_top_percent": {"C 2p": 82, "N 2p": 17, "the rest": 1}, "shares_within_0.3_eV_of_the_conduction_band_bottom_percent": {"C 2p": 69, "N 2p": 22, "H 1s": 4, "the rest": 5}, "shares_of_the_highest_filled_state_percent": {"C 2p": 81, "N 2p": 17, "the rest": 1}, "shares_of_the_lowest_empty_state_percent": {"C 2p": 68, "N 2p": 23, "H 1s": 4, "the rest": 5}}, "ground_state": {"method": "r²SCAN+rVV10", "program": "our DFT code", "energy_above_hull_meV_per_atom": 195, "magnetic_order": "none"}, "notes_on_the_results": {"notes": ["What a shell has below the lowest energy that is counted, as in the 2s bands of N, O and F, is left out, so its count can be short. That limit may run through a band here, so the marks and centres of H 1s and N 2p may depend on it.", "The remaining notes are on the crystal's structure and ground state.", "Its volume ends 7% smaller than in the measured structure from which it began. The calculation leaves out thermal and zero-point expansion."]}, "run_times": {"this_property": ["Our DFT code, r²SCAN+rVV10 single point with density of states (54 atoms, 54 k-points, 420-point k-mesh for the density of states): 3.6 min on 16 vCPUs (Intel Xeon)."]}}